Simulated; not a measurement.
{"formula": "BaZr4(AsO4)6", "space_group": "R-3", "property": "dielectric response", "method": {"name": "r²SCAN perturbation theory, at 0 K", "program": "dft", "known_error": "In our tests against measurements, in r²SCAN, electronic permittivities under 5, in transition metals' compounds, were typically 10% off (4 crystals), and static ones under 20 were 4% off (85, mostly measured at room temperature)."}, "notes": ["The indices and the reflectance, at normal incidence, hold well below the gap and above the vibrations, and the polarisability is by Clausius and Mossotti's relation. A single permittivity is a mean over directions, and the single index and the reflectance follow from the mean electronic permittivity. The principal indices are listed lowest first, and the birefringence is their spread.", "Tensors have x along a and y in the plane of a and b, and a Born tensor is that of the atom at its site's listed position, with a row for each direction of the field. An element's sites are numbered in the structure's order.", "The listed frequencies are harmonic, at Γ and transverse, with each degenerate set given once. Stability away from Γ wasn't calculated.", "The remaining notes are on the crystal's structure and ground state.", "The gap in r²SCAN is typically 20 to 30% too narrow, by our tests."], "structure": {"cell": {"a": 8.923, "c": 24.765}, "sites": [["Ba", "3a", 0, 0, 0], ["Zr", "6c", 0, 0, 0.1481], ["Zr", "6c", 0, 0, 0.3527], ["As", "18f", 0.0036, 0.2845, 0.7484], ["O", "18f", 0.0151, 0.1854, 0.0906], ["O", "18f", 0.0167, 0.8193, 0.1934], ["O", "18f", 0.0736, 0.2184, 0.3978], ["O", "18f", 0.0856, 0.2192, 0.6984]], "relaxed_in": "r²SCAN", "starting_structure": "a guess, made by putting other elements into another crystal's structure, and relaxing or resizing it with learned potentials"}, "values": {"static_permittivity": 12.3, "electronic_permittivity": 3.08, "ionic_permittivity": 9.24, "refractive_index": 1.75, "principal_refractive_indices": [1.746, 1.746, 1.77], "birefringence": 0.024, "reflectance_below_the_gap": 0.075, "electronic_polarisability_Å3_per_formula_unit": 55.6, "static_permittivity_tensor": [[13.5, 0, 0], [0, 13.5, 0], [0, 0, 9.96]], "electronic_permittivity_tensor": [[3.05, 0, 0], [0, 3.05, 0], [0, 0, 3.13]], "born_charges_e": [{"site": "Ba", "mean": 2.75, "tensor": [[2.41, -0.06, 0], [0.06, 2.41, 0], [0, 0, 3.42]]}, {"site": "Zr1", "mean": 5.76, "tensor": [[5.37, -0.16, 0], [0.16, 5.37, 0], [0, 0, 6.55]]}, {"site": "Zr2", "mean": 5.67, "tensor": [[5.81, -0.85, 0], [0.85, 5.81, 0], [0, 0, 5.38]]}, {"site": "As", "mean": 4.1, "tensor": [[4.05, 0.19, 0.63], [-0.55, 4.27, -0.13], [0.62, 0.44, 3.99]]}, {"site": "O1", "mean": -2.19, "tensor": [[-1.98, 1.11, -0.46], [1.05, -2.45, 0.69], [-0.52, 0.84, -2.14]]}, {"site": "O2", "mean": -2.08, "tensor": [[-1.39, 0.59, -0.73], [0.74, -2.3, 1.32], [-0.79, 1.18, -2.56]]}, {"site": "O3", "mean": -2.14, "tensor": [[-1.43, 0.84, 0.47], [0.82, -3.32, -1.25], [0.51, -1.21, -1.67]]}, {"site": "O4", "mean": -1.96, "tensor": [[-1.46, 0.47, 0.52], [0.44, -2.24, -0.94], [0.48, -0.97, -2.17]]}], "infrared_active_frequencies_cm-1": [35, 85, 93, 119, 124, 137, 181, 184, 200, 218, 230, 231, 248, 251, 270, 286, 292, 346, 350, 373, 382, 391, 401, 416, 452, 481, 799, 819, 829, 846, 917, 932, 991, 998], "permittivity_that_each_adds": [2.79, 0.08, 0.01, 0.08, 0.26, 0.15, 0.31, 0.01, 0.46, 0.45, 0.0, 0.11, 0.59, 0.01, 1.08, 1.05, 0.18, 0.08, 0.04, 0.3, 0.01, 0.05, 0.07, 0.0, 0.09, 0.03, 0.42, 0.26, 0.07, 0.17, 0.0, 0.01, 0.02, 0.01], "other_optical_frequencies_cm-1": [65, 100, 102, 112, 113, 130, 140, 158, 171, 174, 220, 241, 250, 252, 293, 317, 326, 334, 363, 371, 372, 403, 427, 442, 464, 508, 806, 817, 835, 835, 844, 930, 961, 999], "highest_polar_longitudinal_frequency_cm-1": 1027}, "ground_state": {"method": "r²SCAN", "program": "dft", "energy_above_hull_meV_per_atom": 0, "magnetic_order": "none"}, "notes_on_the_results": {"notes": ["Of the 9.24 that the ions add to the mean permittivity, 2.79 comes from the vibration at 35 cm⁻¹ (kinetic energy 73% Ba and 17% O), 1.08 from that at 270 cm⁻¹ (79% O and 13% Zr) and 1.05 from that at 286 cm⁻¹ (83% O and 14% Zr). The polar vibrations' mean frequency, weighted by what each adds and taken over inverse squares, is 62 cm⁻¹.", "The lowest optical vibration's kinetic energy is 73% Ba and 17% O, and the highest one's 86% O and 14% As.", "The structure's symmetry forbids piezoelectricity."]}, "run_times": {"this_property": ["r²SCAN DFPT Γ-point phonons, permittivity and Born charges with their ground state (35 atoms, 16 k-points, further k-points of its own for the field's response): 2.8 min on 16 vCPUs (Intel Xeon)."]}}